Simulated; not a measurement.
{"formula": "Ce2AcUO8", "space_group": "Pmmm", "property": "altermagnetism and spin splitting", "method": {"name": "r²SCAN+U (U = 1 eV on Ce and 1 eV on uranium)", "program": "dft", "known_error": "Its classing of a given order agreed with a second analysis for all 137 antiferromagnets in our tests, so it is as sure as the calculated order and structure."}, "notes": ["These values belong to the calculated collinear order, which may well not be the real one, and another order would have others.", "The values leave out spin–orbit coupling.", "The remaining notes are on the crystal's structure and ground state.", "The moments on uranium are the spins alone, without the orbital moment, which opposes the spin and is usually as large or larger. The real moments on uranium, and their order, may be quite different, or they may vanish.", "In our tests on UO₂, CeO₂ and CeF₃, the gap in r²SCAN+U was about 1 to 3 eV too narrow (against the measured gaps in Chen and Kaltsoyannis, J. Phys. Chem. C 126, 11426, 2022; Lukens et al., Chemical Science, 2023; and Itoh et al., Journal of Luminescence, 2009).", "With spin–orbit coupling a gap in r²SCAN+U is usually too narrow, so it needn't be nearer the real one than the gap without.", "r²SCAN+U can choose the wrong magnetic order, or give one to a crystal that really has none."], "values": {"is_altermagnet": false, "largest_spin_moment_within_a_sphere_μB": 0.88}, "structure": {"cell": {"a": 4.041, "b": 5.512, "c": 7.615}, "sites": [["Ce", "2q", 0, 0, 0.2553], ["Ac", "1f", 0.5, 0.5, 0], ["U", "1h", 0.5, 0.5, 0.5], ["O", "2m", 0, 0.2286, 0], ["O", "2n", 0, 0.2613, 0.5], ["O", "4v", 0.5, 0.2472, 0.2788]], "relaxed_in": "r²SCAN+U (U = 1 eV on Ce and 1 eV on uranium)", "starting_structure": "a calculated one from the Alexandria database"}, "ground_state": {"method": "r²SCAN+U", "program": "dft", "energy_above_hull_meV_per_atom": 49, "magnetic_order": "antiferromagnetic"}, "notes_on_the_results": {"notes": ["In the calculated order, spins are opposed in all of the U–U pairs at 4.04 Å and in all at 5.51 Å. The real crystal's pattern can be another.", "It isn't an altermagnet, since a translation takes one spin's atoms to the other's, which makes the two spins' bands the same at every k-point. None of the orders that were searched is one."]}}